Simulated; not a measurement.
{"formula": "Fr2WOCl5", "space_group": "I4mm", "property": "relaxed structure and formation energy", "method": {"name": "r²SCAN+U+rVV10 (U = 3 eV on W)", "program": "dft", "known_error": "On oxides and halides with a U in our tests, it missed measured formation enthalpies by 0.03 eV per atom and volumes by 2% on average."}, "notes": ["A learned potential took the relaxation's first steps, and DFT finished it. No distortion of lower symmetry was looked for, except any that an order of spins or orbitals brings, so the crystal may be unstable against one.", "The values with spin–orbit coupling rest on a further run, with no atom moved and the spins started along c. All the others leave it out.", "The hull is built from a list of measured and predicted phases of these elements, in the same method. Most of those were relaxed by a learned potential and then loosely by DFT, which in a few left the potential's cell as it was.", "The energies of the metals with a U, and of O₂, F₂ and Cl₂, each have a shift that is fitted to measured formation enthalpies.", "A label such as Cl1 counts that element's sites, in the structure's order.", "The formation energy is relative to bcc Fr (a calculated form, as the solid has never been made), W's fitted energy, O₂'s fitted energy and Cl₂'s fitted energy.", "Our list of phases has no other structure of this formula, so none was compared.", "Nearly all the compounds of Fr from which the hull is built are copies of like elements' compounds, so a missing competing phase is likelier than usual.", "Francium has no stable isotope, so this crystal is radioactive.", "Its gap is called direct or indirect in the zone of the magnetic cell, which is twice as large as the crystal's primitive cell and folds its bands.", "The formation energy isn't corrected for spin–orbit coupling.", "The magnetic orders were compared without spin–orbit coupling, which is strong on W, and can change which is lowest.", "r²SCAN+U+rVV10 can choose the wrong magnetic order, or give one to a crystal that really has none.", "A U can give moments to a compound with one d electron that really has none, as it does the metal SrVO₃, and VO₂, whose ions really pair."], "caution": "Some of these results are doubtful; see the notes after them.", "structure": {"cell": {"a": 7.182, "c": 10.484}, "sites": [["Fr", "4b", 0, 0.5, 0], ["W", "2a", 0, 0, 0.2301], ["O", "2a", 0, 0, 0.0675], ["Cl", "2a", 0, 0, 0.4744], ["Cl", "8c", 0.2363, 0.2363, 0.2504]], "relaxed_in": "r²SCAN+U+rVV10 (U = 3 eV on W)", "before_relaxation": {"source": "a guess, made by putting other elements into another crystal's structure, with its cell estimated from like compounds, by learned potentials and a fit to DFT's volumes", "space_group": "I4mm", "cell": {"a": 7.283, "c": 10.57}, "sites": [["Fr", "4b", 0, 0.5, 0], ["W", "2a", 0, 0, 0.2302], ["O", "2a", 0, 0, 0.0667], ["Cl", "2a", 0, 0, 0.4747], ["Cl", "8c", 0.2347, 0.2347, 0.2491]]}}, "values": {"formation_energy_eV_per_atom": -1.826, "energy_above_hull_meV_per_atom": 0, "band_gap_eV": 2.95, "gap_is_direct": true, "least_direct_gap_eV": 2.95, "density_g_per_cm3": 5.06, "volume_Å3_per_atom": 30.04, "magnetic_order": "antiferromagnetic", "kind_of_order_is_decided_in_this_method": true, "net_moment_μB_per_formula_unit": 0.0, "band_gap_with_spin_orbit_eV": 2.84, "dimensions_of_bonding": 3, "is_polar": true, "nearest_neighbours_Å": {"W–O": 1.7, "W–Cl": 2.41, "Fr–Cl": 3.6}, "neighbours": {"Fr": "10 Cl (2 at 3.60, 4 at 3.65 and 4 at 3.66 Å) and 2 O at 3.66 Å [FrCl₁₀O₂ cuboctahedron]", "W": "1 O at 1.70 Å and 5 Cl (4 at 2.41 and 1 at 2.56 Å) [WOCl₅ octahedron, uneven bonds, angles 85 to 95°]", "O": "1 W at 1.70 Å and 4 Fr at 3.66 Å", "Cl1": "1 W at 2.56 Å and 4 Fr at 3.60 Å", "Cl2": "1 W at 2.41 Å and 4 Fr (2 at 3.65 and 2 at 3.66 Å)"}, "lowest_mixture_of_other_formulas": [{"formula": "Fr2WCl6", "space_group": "Fm-3m", "share_of_atoms": 0.667, "formation_energy_eV_per_atom": -1.706, "structure_is_by_analogy": true}, {"formula": "WO3", "space_group": "P2_1/c", "share_of_atoms": 0.148, "formation_energy_eV_per_atom": -2.194, "structure_is_from": "the Materials Project"}, {"formula": "FrCl", "space_group": "Pm-3m", "share_of_atoms": 0.111, "formation_energy_eV_per_atom": -2.21, "structure_is_by_analogy": true}, {"formula": "FrCl3", "space_group": "Pnma", "share_of_atoms": 0.074, "formation_energy_eV_per_atom": -1.21, "structure_is_by_analogy": true}], "energy_above_that_mixture_meV_per_atom": -28}, "notes_on_the_results": {"notes": ["The relaxed crystal is itself among the listed phases, one built by analogy with a form of Cs₂WOCl₅.", "Occupations of the d shells' natural orbitals, out of 1 for each spin, with U = 3 eV on W: W, majority 0.99, 0.43, 0.39, 0.35 × 2 and minority 0.40, 0.38, 0.30 × 2, 0.16.", "The electrons with a U may settle in several states, and this is the lowest that a search found in this cell.", "The gap in r²SCAN+U+rVV10 may be too narrow, but a U on Mo or W can also open a gap in a crystal that is really a metal."]}, "run_times": {"relaxation_and_ground_state": ["The learned potential PET-MAD, first guess at the structure, which DFT may not use (9 atoms): 7 s on 4 vCPUs (AMD EPYC).", "r²SCAN+U+rVV10 single point, 12 runs: from 24 s (9 atoms, 3×3×3 k-mesh, light settings) to 92 s (9 atoms, 75 k-points, spin-polarised) on 4 vCPUs (Intel Xeon), summing to 11 min.", "r²SCAN+U+rVV10 single point (18 atoms, 72 k-points, spin-polarised): 61 s on 16 vCPUs (Intel Xeon).", "r²SCAN+U+rVV10 search for the lowest filling of the orbitals, 2 runs (spin-polarised, light settings): 25 s (9 atoms, 2×2×2 k-mesh) and 46 s (18 atoms, 4 k-points) on 4 vCPUs (Intel Xeon).", "r²SCAN+U+rVV10 relaxation (9 atoms, 75 k-points, spin-polarised, 7 steps): 73 s on 16 vCPUs (Intel Xeon).", "r²SCAN+U+rVV10 single point with band energies, 3 runs (18 atoms, spin-polarised): from 44 s (16 k-points, bands at 10 k-points) to 74 s (72 k-points, bands at 16 k-points) on 16 vCPUs (Intel Xeon), summing to 3.2 min.", "r²SCAN+U+rVV10+SOC single point with band energies, 2 runs (18 atoms, 16 k-points): 3.6 min (bands at 10 k-points) and 11 min (with a search for the band edges over many further k-points) on 16 vCPUs (Intel Xeon).", "Together these used 6.1 vCPU-hours."]}}